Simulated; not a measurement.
{"molecule": "InMe2(OCH2CF3)", "what": "The cross section and rate for the ionisation of dimethyl(2,2,2-trifluoroethoxo)indium by electrons, with its polarisability, in the gas", "formula": "C4H8F3InO", "ligands": {"Me": "methyl", "OCH2CF3": "2,2,2-trifluoroethoxo"}, "about": "Each species is calculated as one molecule in vacuum, in its lowest form found. Molecules are chosen to fill series, and some have never been made.", "series": ["The ions of MMe2(OCH2CF3), in the gas", "The ions of InMe2X, in the gas"], "method": {"structure": "The lowest form found of the neutral, a singlet, from starts that the learned potential OrbMol-v2 proposed. It was relaxed in ωB97X-D3(BJ), in PySCF.", "cross_section": "The binary-encounter-Bethe (BEB) model of Kim and Rudd (Phys. Rev. A 50, 3954), a formula with no fitted constant, on the binding and kinetic energies of Hartree–Fock orbitals from PySCF 2.15.1. Those are in def2-TZVP. The level with the largest share (47%) of the orbital that ωB97X-D3(BJ)'s ion lacks is moved to ωB97M-V's vertical ionisation energy, as is any that lies above that, and the others keep Hartree–Fock's energies, which are often too deep. The rates depend strongly on those levels, so they're rougher than the peak. It's the total over all the ions that a collision gives, but leaves out excitation followed by autoionisation. Orbitals of like energies are listed together. Atoms beyond Ne have that basis uncontracted, and SBKJC core potentials, after Huo and Kim (Chem. Phys. Lett. 319, 576). Ionisation from those cores is left out.", "on_G₀W₀'s_levels": "The same sum, on ωB97X-D3(BJ)'s orbitals in that basis, with their binding energies from PySCF's G₀W₀ (density-fitted, by analytic continuation), and with no level moved. Each estimates a band of the photoelectron spectrum, without spin–orbit coupling, though beyond about 20 eV a real band often breaks up into satellites. Levels that DFT puts deeper than 40 eV only keep DFT's energies, and are marked so. A level's make-up is Löwdin's, in the free atoms' orbitals.", "dipole_and_polarisability": "ωB97M-V without its VV10 term, in PySCF, with all electrons in x2c-TZVPPall and diffuse functions. The polarisability is the electronic part alone, from the dipole in small static fields."}, "checks_against_measurements": ["On 13 measured peak cross sections of main-group molecules (etchants, CO2 and halides of Si, Ga, Ge and Sn), BEB on Hartree–Fock's levels is off by a mean of 1.54 Å² (20.6%), and it misses the limits that were set beforehand (20% in values, 50% in their differences, and 85% of those with the right sign). Its mean signed error is -9.8%, and its largest is 3.71 Å². Its differences between related molecules are 38% off, and 10 of the 11 that are clearly not zero have the right sign. On those 13, BEB on G₀W₀'s levels is off by 22.7%, and misses the limits too. On 7 more (alcohols, oxides of nitrogen and C2H2), which are too few to judge, the two are off by 12.5% and 20.6%, or 16.1% and 19.5% with a rough value for SiMe4.", "The rates, and the cross sections away from the peak, aren't checked.", "On 240 measured photoelectron bands up to 20 eV, of 50 small closed-shell molecules with no metal (matched in order), G₀W₀ is off by a mean of 0.24 eV (1.6%) and at most 1.0 eV, which passes the limit of 3% that was set beforehand. On 58 measured first bands of closed shells, many with heavy atoms, G₀W₀ is off by a mean of 0.15 eV (1.3%) and at most 0.5 eV, which passes the limit of 3% that was set beforehand. Radicals' aren't checked.", "On 16 measured polarisabilities (of hydrides, halides, three metallocenes and OsO4), ωB97M-V is off by a mean of 0.31 Å³ (3.6%), which passes the limit of 6% that was set beforehand, as do its trends. It had no case like this one, so this counts as unchecked."], "vertical_ionisation_energy_eV": {"ωB97M-V": 9.54, "PBE0-D3(BJ)": 9.2, "r²SCAN-D4": 8.95, "B2GP-PLYP-D3(BJ)": 9.66}, "Hartree–Fock_orbitals_[binding_eV,kinetic_eV,electrons]": [[10.4, 34.0, 2, "moved to the ionisation energy"], [11.3, 49.4, 2], [11.8, 58.0, 2], [13.3, 37.0, 2], [15.0, 26.3, 8], [15.9, 59.1, 2], [16.2, 52.7, 2], [17.0, 48.6, 2], [17.6, 93.6, 2], [18.1, 86.8, 4], [19.3, 82.4, 4], [20.8, 61.9, 2], [22.2, 74.1, 4], [24.4, 65.0, 2], [24.8, 44.7, 2], [24.9, 39.7, 2], [27.4, 87.2, 2], [27.9, 119.8, 6], [28.3, 101.7, 4], [35.7, 68.2, 2], [44.3, 105.3, 4], [46.8, 91.5, 2], [97.3, 89.6, 6], [144.5, 59.7, 2], [306.0, 436.0, 6], [312.8, 436.5, 2], [558.2, 794.5, 2], [716.6, 1013.3, 6]], "BEB_cross_section_Å²": {"10 eV": 0.0638, "12 eV": 0.421, "15 eV": 1.35, "20 eV": 4.24, "30 eV": 9.44, "50 eV": 14.9, "70 eV": 16.7, "100 eV": 17.2, "200 eV": 14.8, "500 eV": 9.35, "1000 eV": 5.86}, "its_peak": {"eV": 92, "Å²": 17.2}, "BEB_rate_coefficient_for_Maxwellian_electrons_m³_per_s": {"kT = 2 eV": {"value": 2.5e-16, "with_the_methods'_highest_and_lowest_ionisation_energies": [2.4e-16, 3.3e-16]}, "kT = 3 eV": {"value": 2.2e-15, "with_the_methods'_highest_and_lowest_ionisation_energies": [2.1e-15, 2.5e-15]}, "kT = 5 eV": {"value": 1.6e-14, "with_the_methods'_highest_and_lowest_ionisation_energies": [1.6e-14, 1.7e-14]}, "kT = 10 eV": {"value": 9.4e-14, "with_the_methods'_highest_and_lowest_ionisation_energies": [9.4e-14, 9.8e-14]}}, "on_G₀W₀'s_levels": {"G₀W₀_levels_[binding_eV,kinetic_eV,electrons,make-up]": [[9.8, 49.5, 2, "45% O 2p, 39% C 2p"], [10.1, 57.7, 2, "64% O 2p"], [10.4, 43.3, 2, "45% C 2p, 33% O 2p"], [12.5, 40.7, 2, "44% C 2p"], [14.1, 38.4, 2, "50% C 2p, 29% H 1s"], [14.2, 32.0, 6, "54% C 2p, 33% H 1s"], [14.3, 47.1, 2, "43% C 2p, 25% F 2p"], [14.9, 60.2, 2, "38% F 2p, 27% C 2p"], [15.1, 93.3, 2, "95% F 2p"], [15.2, 76.8, 2, "67% F 2p"], [15.7, 81.5, 2, "74% F 2p"], [16.2, 67.6, 2, "60% F 2p"], [16.8, 64.8, 2, "64% F 2p"], [16.8, 82.9, 2, "95% F 2p"], [18.5, 56.3, 2, "40% F 2p, 26% C 2p"], [20.1, 75.1, 4, "72% F 2p"], [21.8, 68.3, 2, "42% F 2p"], [21.9, 50.2, 2, "40% C 2s, 33% H 1s"], [22.0, 43.5, 2, "45% C 2s, 35% H 1s"], [24.0, 92.0, 2, "41% In 4d"], [24.4, 117.0, 6, "96% In 4d"], [24.7, 96.0, 4, "67% In 4d"], [30.2, 68.2, 2, "58% O 2s"], [38.0, 105.7, 4, "82% F 2s"], [40.6, 89.7, 2, "68% F 2s, 20% C 2s"], [85.1, 89.8, 6, "100% In 4p", "DFT's"], [128.2, 60.5, 2, "99% In 4s", "DFT's"], [280.0, 435.6, 6, "99% C 1s", "DFT's"], [286.1, 435.9, 2, "100% C 1s", "DFT's"], [521.9, 793.9, 2, "100% O 1s", "DFT's"], [674.7, 1012.8, 6, "100% F 1s", "DFT's"]], "BEB_cross_section_Å²": {"10 eV": 0.025, "12 eV": 0.574, "15 eV": 1.83, "20 eV": 5.39, "30 eV": 11.4, "50 eV": 17.4, "70 eV": 19.3, "100 eV": 19.7, "200 eV": 16.8, "500 eV": 10.6, "1000 eV": 6.61}, "its_peak": {"eV": 91, "Å²": 19.7}, "BEB_rate_coefficient_for_Maxwellian_electrons_m³_per_s": {"kT = 2 eV": 3.2e-16, "kT = 3 eV": 2.8e-15, "kT = 5 eV": 2e-14, "kT = 10 eV": 1.1e-13}, "agreement": "Its first level, at 9.75 eV, is 2% above ωB97M-V's vertical ionisation energy. Its peak is 15% above that on Hartree–Fock's levels, and its rate at kT = 3 eV is 28% above theirs."}, "in_ωB97M-V": {"dipole_moment_D": 2.94, "mean_polarisability_Å³": 13.7}, "atoms_in_ωB97X-D3(BJ)_Å": "In 0.000 0.000 0.000; C -0.640 -0.668 1.916; H 0.207 -0.952 2.557; H -1.212 0.129 2.416; H -1.299 -1.542 1.799; C 1.677 -0.057 -1.295; H 1.747 0.903 -1.828; H 2.617 -0.249 -0.759; H 1.533 -0.853 -2.042; F -4.391 -0.730 -1.023; C -3.139 -0.348 -1.336; F -3.059 -0.257 -2.671; F -2.311 -1.381 -0.971; C -2.733 0.936 -0.619; O -1.400 1.225 -0.837; H -3.391 1.734 -1.012; H -2.999 0.782 0.448", "run_times": ["ωB97X-D3(BJ) relaxations of a neutral species, with its vibrations, and its single points in four functionals and with spin–orbit coupling, and its ions at that structure, its Hartree–Fock orbitals and its dipole in small fields, in PySCF (17 atoms): 1,056 s on 8 vCPUs (AMD EPYC).", "ωB97X-D3(BJ) single points of a neutral and its cation, with the neutral's Hartree–Fock orbitals and G0W0 levels, in PySCF (17 atoms): 268 s on 8 vCPUs (AMD EPYC)."]}